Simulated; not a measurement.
{"formula": "AgBiOTe", "space_group": "P4/nmm", "property": "refractive index and optical absorption", "method": {"name": "r²SCAN with spin–orbit coupling, by independent particles, with the shift that would give HSE06's gap without the coupling, and without excitons, local fields or phonons", "program": "dft", "known_error": "In our tests it missed 15 measured gaps of compounds of Tl, Pb or Bi by 0.4 eV on average, mostly too low, and eight refractive indices were 4% too high."}, "notes": ["Each transition is smeared by 0.1 eV, which limits how well an onset is placed.", "The remaining notes are on the crystal's structure and ground state.", "The ground state's two gaps alone don't show whether spin–orbit coupling has inverted the bands.", "r²SCAN puts Cu's and Ag's filled d levels too high, so such a compound's gap is typically 0.6 to 1.1 eV too narrow, and can close.", "With spin–orbit coupling a gap in r²SCAN is usually too narrow, unless the bands are inverted, so it needn't be nearer the real one than the gap without."], "values": {"refractive_index_at_long_wavelengths": 4.05, "electronic_permittivity": 16.4, "refractive_index_at_589_nm": 4.09, "refractive_index_at_589_nm_by_polarisation": {"across c": 3.77, "along c": 4.68}, "birefringence_at_long_wavelengths": 0.309, "birefringence_at_589_nm": 0.909, "abbe_number": null, "onset_of_direct_absorption_at_1_per_μm_eV": 0.65, "onset_above_band_gap_eV": 0.24, "onset_of_direct_absorption_at_10_per_μm_eV": 1.21, "direct_absorption_at_589_nm_per_μm": 31, "efficiency_of_an_ideal_solar_cell_0.5_μm_thick_by_direct_absorption_percent": 8.9}, "structure": {"origin_choice": 2, "cell": {"a": 4.094, "c": 10.139}, "sites": [["Ag", "2a", 0.75, 0.25, 0], ["Bi", "2c", 0.25, 0.25, 0.3823], ["O", "2b", 0.75, 0.25, 0.5], ["Te", "2c", 0.25, 0.25, 0.7968]], "relaxed_in": "r²SCAN", "starting_structure": "a calculated one, made by putting other elements into a structure from the Materials Project or the Crystallography Open Database and relaxing it with the learned potential PET-OMat"}, "ground_state": {"method": "r²SCAN", "program": "dft", "energy_above_hull_meV_per_atom": 13, "magnetic_order": "none"}, "notes_on_the_results": {"notes": ["Every transition is moved up by 0.29 eV, which without the coupling would make the least direct gap 0.96 eV, as in HSE06. The coupling narrows r²SCAN's least direct gap by 0.38 eV, to 0.29 eV, which the shift makes 0.58 eV. It narrows r²SCAN's band gap by 0.18 eV, and the same change turns the 0.59 eV in HSE06 into 0.41 eV.", "Some polarisation reaches 1 per μm at 0.60 eV, and at 1.05 eV all of them do, a spread of 0.45 eV. By axis, it is first reached at 0.60 eV across c and 1.05 eV along c.", "Up to 8 eV, the mean ε₂, smoothed, has peaks of 14 at 2.8 eV and 14 at 4.3 eV.", "Light of 589 nm lies above the direct gap, so the index there is the real part of a complex one, which we haven't tested and which can change fast with the wavelength. The mean index doesn't rise from 656 nm to 486, where it is 3.90 and 3.66, so it has no Abbe number.", "Sunlight (AM1.5G) offers 66.9 mA/cm² above the band gap of 0.41 eV, of which a film 500 nm thick on a mirror, with no reflection at its front, absorbs 60.5 by direct transitions. With only the radiative loss of a perfect absorber with that gap, a film's efficiency would be 8.9%.", "Without the coupling, by the same functional and shift, absorption would reach 1 per μm at 1.12 eV, which is 0.53 eV above its band gap of 0.59 eV; the spread between polarisations would be 0.61 eV; at 589 nm the absorption would be 24 per μm and the index 4.27; a film's efficiency would be 12.8%."]}, "run_times": {"this_property": ["r²SCAN single point, 2 runs (8 atoms): 7 s (64 k-points) and 12 s (256 k-points) on 4 vCPUs (AMD EPYC).", "HSE06 single point with band energies (8 atoms, 147 k-points, bands at 7 k-points): 40 s on 16 vCPUs (AMD EPYC).", "HSE06 single point (8 atoms, 147 k-points): 24 s on 16 vCPUs (AMD EPYC).", "r²SCAN+SOC single point with band energies (8 atoms, 100 k-points, with a search for the band edges over many further k-points): 9 s on 16 vCPUs (AMD EPYC).", "r²SCAN+SOC ground state and band symmetries (8 atoms, 144 k-points): 32 s on 16 vCPUs (AMD EPYC).", "r²SCAN+SOC single point with independent-particle optics (8 atoms, 144 k-points, 9,216-point k-mesh for the optics, 66 empty bands): 47 min on 16 vCPUs (AMD EPYC).", "r²SCAN single point with independent-particle optics (8 atoms, 144 k-points, 9,216-point k-mesh for the optics, 33 empty bands): 1.8 min on 16 vCPUs (AMD EPYC).", "r²SCAN single point with independent-particle optics (8 atoms, 196 k-points, 33 empty bands): 3.1 min on 4 vCPUs (AMD EPYC).", "Together these used 14 vCPU-hours."]}}